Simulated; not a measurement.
{"formula": "La2Cu7Al12", "space_group": "P-3", "property": "electric field gradients and quadrupole couplings", "method": {"name": "r²SCAN", "program": "dft", "known_error": "In our tests on 74 crystals, 83 quadrupole couplings of various elements lay typically 10% from the measured ones, and within 25% four times in five, though small ones can be far off."}, "notes": ["The gradients are for atoms at rest. Vzz is the tensor's principal value of largest size. A coupling is the size of eQVzz/h, for the isotope's tabulated quadrupole moment Q (Stone, IAEA, INDC(NDS)-0833, 2021). A site's number counts its element's sites in the structure's order."], "caution": "Some of these results are doubtful; see the notes after them.", "values": {"sites": {"La": {"Vzz_1e21_V_per_m2": -6.92, "asymmetry": 0.0, "isotope": "139La", "quadrupole_coupling_size_MHz": 34.5, "highest_NQR_line_MHz": 7.39}, "Cu1": {"Vzz_1e21_V_per_m2": 3.38, "asymmetry": 0.0, "Vzz_axis": "along c", "isotope": "63Cu", "quadrupole_coupling_size_MHz": 18.0, "highest_NQR_line_MHz": 9.0}, "Cu2": {"Vzz_1e21_V_per_m2": 0.91, "asymmetry": 0.71, "Vzz_axis": "at right angles to c", "isotope": "63Cu", "quadrupole_coupling_size_MHz": 4.85, "highest_NQR_line_MHz": 2.62}, "Al1": {"Vzz_1e21_V_per_m2": -1.19, "asymmetry": 0.3, "isotope": "27Al", "quadrupole_coupling_size_MHz": 4.2, "highest_NQR_line_MHz": 1.24}, "Al2": {"Vzz_1e21_V_per_m2": 1.49, "asymmetry": 0.57, "isotope": "27Al", "quadrupole_coupling_size_MHz": 5.29, "highest_NQR_line_MHz": 1.5}}}, "structure": {"cell": {"a": 10.02, "c": 4.011}, "sites": [["La", "2d", "1/3", "2/3", 0.2408], ["Cu", "1a", 0, 0, 0], ["Cu", "6g", 0.111, 0.4045, 0.7433], ["Al", "6g", 0.0515, 0.6199, 0.7486], ["Al", "6g", 0.1192, 0.8537, 0.2423]], "relaxed_in": "r²SCAN", "starting_structure": "a calculated one from the Alexandria database"}, "ground_state": {"method": "r²SCAN", "program": "dft", "energy_above_hull_meV_per_atom": 62, "magnetic_order": "none"}, "notes_on_the_results": {"notes": ["At Cu2, a coarser mesh of k-points changes the gradient by 16%.", "By Löwdin's projections, Cu1's d orbitals hold 9.71 electrons, and dxy + dx²−y² − (dxz + dyz)/2 − dz² is −0.06, with z along the axis of Vzz; Cu2's d orbitals hold 9.69 electrons, and dxy + dx²−y² − (dxz + dyz)/2 − dz² is −0.01, with z along the axis of Vzz. These counts move charge from anions to cations, so they compare only between sites with like neighbours, and to about 0.03 electron. A positive imbalance makes Vzz more positive, but uneven p orbitals, which aren't counted, often outweigh it.", "At La, Al1 and Al2, a coarser mesh of k-points may change the gradient by up to a quarter, or by 0.04 × 10²¹ V/m² where it is small."]}, "run_times": {"this_property": ["r²SCAN single point with electric field gradients, 2 runs (21 atoms): 15 s (300 k-points) and 25 s (648 k-points) on 16 vCPUs (AMD EPYC).", "r²SCAN single point (21 atoms, 300 k-points): 19 s on 16 vCPUs (AMD EPYC).", "Together these used 16 vCPU-minutes."]}}